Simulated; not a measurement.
{"formula": "(H3O)C2O2Cl3·5H2O", "space_group": "P-1", "property": "band gap", "method": {"name": "HSE06, without phonons or spin–orbit coupling, but for the values that name the coupling", "program": "dft", "known_error": "In our tests on crystals of molecules or rare-gas atoms, HSE06's gap was 2 to 4.6 eV narrower than our G₀W₀'s and 3.8 narrower than one measured band gap, though 0.3 above one edge of absorption."}, "notes": ["Coordinates of k are in the reciprocal axes of the conventional cell."], "values": {"band_gap_eV": 6.31, "gap_type": "direct", "valence_top_at": "zone-boundary point k = (0.5, 0, 0.5)", "conduction_bottom_at": "zone-boundary point k = (0.5, 0, 0.5)", "least_direct_gap_eV": 6.31, "band_gap_with_spin_orbit_eV": 6.31}, "structure": {"cell": {"a": 8.529, "b": 8.616, "c": 8.68, "alpha": 87.79, "beta": 60.49, "gamma": 73.32}, "sites": [["C", "2i", 0.0232, 0.033, 0.2303], ["C", "2i", 0.0538, 0.8447, 0.2056], ["H", "2i", 0.0327, 0.5574, 0.7455], ["H", "2i", 0.1591, 0.6716, 0.6829], ["H", "2i", 0.2151, 0.2576, 0.1424], ["H", "2i", 0.2846, 0.3869, 0.0124], ["H", "2i", 0.2696, 0.4749, 0.4589], ["H", "2i", 0.299, 0.4116, 0.2702], ["H", "2i", 0.3137, 0.4436, 0.7448], ["H", "2i", 0.3491, 0.8871, 0.6578], ["H", "2i", 0.365, 0.9686, 0.2076], ["H", "2i", 0.457, 0.2452, 0.3631], ["H", "2i", 0.4921, 0.4547, 0.7471], ["H", "2i", 0.4967, 0.1813, 0.7599], ["H", "2i", 0.503, 0.9589, 0.6843], ["O", "2i", 0.1421, 0.8747, 0.7115], ["O", "2i", 0.1653, 0.0719, 0.1958], ["O", "2i", 0.1651, 0.5561, 0.6713], ["O", "2i", 0.2163, 0.3713, 0.1395], ["O", "2i", 0.364, 0.4173, 0.3371], ["O", "2i", 0.405, 0.3892, 0.7833], ["O", "2i", 0.4862, 0.8689, 0.6145], ["O", "2i", 0.4783, 0.9341, 0.2193], ["Cl", "2i", 0.0033, 0.7786, 0.4185], ["Cl", "2i", 0.1019, 0.1948, 0.8557], ["Cl", "2i", 0.2907, 0.7384, 0.0432]], "relaxed_in": "r²SCAN+rVV10", "starting_structure": "a calculated one from the Materials Project"}, "ground_state": {"method": "r²SCAN+rVV10", "program": "dft", "energy_above_hull_meV_per_atom": 97, "band_gap_eV": 4.92, "magnetic_order": "none"}, "notes_on_the_results": {"notes": ["The conduction bands are as low at the zone-boundary point k = (0.5, 0.5, 0.5), to within 0.01 eV.", "Spin–orbit coupling doesn't change the gap in r²SCAN on this structure, and so is taken not to change HSE06's."]}, "run_times": {"this_property": ["HSE06 single point with band energies (52 atoms, 12 k-points, bands at 6 k-points): 16 s on 16 vCPUs (AMD EPYC).", "r²SCAN single point, 2 runs (52 atoms): 10 s (3×3×3 k-mesh) and 32 s (80 k-points) on 16 vCPUs (Intel Xeon).", "r²SCAN single point with band energies, 2 runs (52 atoms, 3×3×3 k-mesh): 9 s (bands at 7 k-points) and 30 s (bands at 92 k-points) on 16 vCPUs (Intel Xeon).", "r²SCAN+SOC single point with band energies (52 atoms, 3×3×3 k-mesh, with a search for the band edges over many further k-points): 14 s on 16 vCPUs (AMD EPYC).", "Together these used 30 vCPU-minutes.", "Of these, the runs added for a study of the band edges with spin–orbit coupling (methods run: r²SCAN, r²SCAN+SOC) used 25 vCPU-minutes.", "A calculation may also rest on runs that weren't added for it."]}}